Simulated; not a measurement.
{"formula": "BaLa2Se4", "space_group": "I-42d", "property": "electronic permittivity and Born charges", "method": {"name": "HSE06 perturbation theory, with the ions held, on the structure from r²SCAN+rVV10", "program": "dft", "known_error": "In our tests of HSE06 on 19 crystals without moments, the electronic permittivity was typically 2% from the measured one, and at worst 35% too low."}, "notes": ["The indices and the reflectance, at normal incidence, hold well below the gap and above the vibrations, and the polarisability is by Clausius and Mossotti's relation. A single permittivity is a mean over directions, and the single index and the reflectance follow from the mean electronic permittivity. The principal indices are listed lowest first, and the birefringence is their spread.", "Tensors have x along a and y in the plane of a and b, and a Born tensor is that of the atom at its site's listed position, with a row for each direction of the field.", "The structure's stability wasn't tested in HSE06.", "The remaining notes are on the crystal's structure and ground state.", "The gap in r²SCAN+rVV10 is typically 20 to 30% too narrow, by our tests."], "caution": "Some of these results are doubtful; see the notes after them.", "values": {"electronic_permittivity": 7.15, "refractive_index": 2.67, "principal_refractive_indices": [2.645, 2.688, 2.688], "birefringence": 0.043, "reflectance_below_the_gap": 0.208, "electronic_polarisability_Å3_per_formula_unit": 31.8, "electronic_permittivity_tensor": [[7.23, 0, 0], [0, 7.23, 0], [0, 0, 7.0]], "born_charges_e": [{"site": "Ba", "mean": 2.68, "tensor": [[2.54, 0.08, 0], [-0.08, 2.54, 0], [0, 0, 2.95]]}, {"site": "La", "mean": 4.07, "tensor": [[3.9, 0, 0], [0, 4.28, -0.43], [0, -0.47, 4.03]]}, {"site": "Se", "mean": -2.71, "tensor": [[-2.96, 0.18, 0.25], [0.16, -2.4, -0.18], [0.31, -0.12, -2.75]]}]}, "structure": {"cell": {"a": 9.277, "c": 9.211}, "sites": [["Ba", "4a", 0, 0, 0], ["La", "8d", 0.373, 0.25, 0.125], ["Se", "16e", 0.0775, 0.1694, 0.3107]], "relaxed_in": "r²SCAN+rVV10", "starting_structure": "a calculated one from the Materials Project"}, "ground_state": {"method": "r²SCAN+rVV10", "program": "dft", "energy_above_hull_meV_per_atom": 0, "magnetic_order": "none"}, "notes_on_the_results": {"notes": ["Those differ slightly, which adds to the error of any difference between the runs, and can by itself fail a check.", "The field's k-mesh was a little too coarse. So HSE06's response is corrected by two thirds of the change that r²SCAN shows from that mesh to a converged one, since HSE06's electronic permittivity changed by about that share in our tests. Uncorrected, the mean electronic permittivity is 6.98."]}, "run_times": {"this_property": ["HSE06 single point (14 atoms, 16 k-points): 26 s on 16 vCPUs (AMD EPYC).", "HSE06 DFPT permittivity and Born charges with their ground state (14 atoms, 16 k-points): 12 min on 32 vCPUs (Intel Xeon).", "r²SCAN DFPT permittivity and Born charges with their ground state (14 atoms, 16 k-points): 5.6 min on 4 vCPUs (Intel Xeon).", "r²SCAN DFPT permittivity and Born charges with their ground state (14 atoms, 32 k-points, further k-points of its own for the field's response): 33 s on 16 vCPUs (AMD EPYC).", "Together these used 7.0 vCPU-hours."]}}